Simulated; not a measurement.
{"material": "amorphous Si₆₇Y₃₃ oxide", "family": "silicate glasses and oxynitrides", "design": {"base": "Si", "second": "Y", "second_percent": 33, "third": null, "third_percent": 0, "fourth": null, "fourth_percent": 0, "nitrogen": 0}, "nominal_atomic_percent": {"O": 64.73, "Si": 23.63, "Y": 11.64}, "method": "One cell of this glass, which learned potentials quenched from the melt and DFT then relaxed. One cell's values scatter about the glass's. Springs kept the hot anions from pairing. So fast a quench leaves more disorder than a real glass has, and the composition may really crystallise or unmix. VASP then calculated the cells in r²SCAN+rVV10 at one k-point, without spin. A cell counts as relaxed if no force is over 0.15 eV/Å. A learned potential proposes how the ions follow a strain or a field, and directions in which it slides are pinned. That can leave one cell's modulus a fifth too high. The moduli are Voigt's averages, an upper bound. Neighbours are counted within 1.32 times the cation's usual distance to its three nearest anions, and their means are over the cations. The mean bond length averages each kind of bond's median. The formation energy is from the elements' crystals and molecules, whose runs had their own cutoff and k-meshes, with no correction. The electrons' responses are plain r²SCAN's. The spectrum is of independent electrons on a finer mesh, with the empty bands raised by HSE06's shift. Tauc's line is fitted where α is 30,000 to 200,000 per cm, and no gap is given where it ends well below the cells' lowest transitions. The index is at 633 nm, from ε∞ in a finite field, with that spectrum's dispersion.", "check_against_measurements": {"summary": "Against measurements on dense films and bulk glasses of oxides and oxynitrides, this method's mean error, and its root-mean-square error in a change, were: density 1% low and 5% (45 cases); Young's modulus 18% low and 21% (29 cases); index 1% high and 3% (34 cases); dielectric constant κ 3% low and 37% (76 cases); Tauc gap 13% low and 23% (31 cases, and 1 with no value). Over amorphous materials of all sorts, they were 1% high and 2% for 50 bond lengths, and 1% high and 13% for 53 coordination numbers. No formation energy or thermal conductivity was compared.", "properties": {"density": {"bar": "met", "least_change_taken_as_resolved": "12%"}, "Young's modulus": {"bar": "missed, with an error in a change of 21% (23% among films), against a bar of 11% and 64% for predicting no change", "least_change_taken_as_resolved": "26%"}, "refractive index": {"bar": "missed, with an error in a change of 4.1% among films, against a bar of 3.5% and 19% for predicting no change", "least_change_taken_as_resolved": "7%"}, "dielectric constant κ": {"bar": "missed, with an error in a change of 37% (45% among films), against a bar of 15% and 90% for predicting no change", "least_change_taken_as_resolved": "45%"}, "Tauc gap": {"bar": "missed, with an error in a change of 23%, against a bar of 9% and 39% for predicting no change", "least_change_taken_as_resolved": "26%"}, "mean bond length": {"bar": "missed, with an error in a change of 2.7% among films, against a bar of 2% and 22% for predicting no change", "least_change_taken_as_resolved": "4%"}, "mean coordination number": {"bar": "missed, with an error in a change of 13% (15% among films), against a bar of 10% and 69% for predicting no change", "least_change_taken_as_resolved": "17%"}}}, "atoms_in_the_cell": {"O": 66, "Si": 24, "Y": 12}, "density_g_per_cm3": 3.478, "youngs_modulus_gpa": 79.369, "mean_coordination": 4.833, "mean_bond_length_angstrom": 1.935, "formation_energy_ev_per_atom": -3.243, "bulk_modulus_gpa": 60.676, "shear_modulus_gpa": 30.956, "failures": [], "structure_from_the_learned_potential": {"cubic_cell_side_angstrom": 11.02, "positions_angstrom": {"O": [[7.555, 5.886, 0.283], [1.275, 8.626, 10.458], [7.074, 2.695, 2.52], [8.986, 3.212, 10.843], [2.834, 2.608, 1.165], [1.908, 8.16, 3.314], [2.302, 8.232, 5.939], [6.409, 2.817, 5.21], [4.471, 8.837, 6.827], [6.404, 3.152, 10.222], [7.428, 0.978, 10.991], [2.429, 7.779, 8.486], [8.836, 6.913, 4.932], [9.17, 7.959, 2.549], [3.396, 10.094, 9.71], [3.807, 2.763, 3.547], [5.776, 5.583, 9.324], [0.304, 3.582, 1.85], [7.561, 0.467, 6.786], [9.145, 0.413, 1.859], [7.738, 0.707, 4.228], [5.875, 9.813, 10.285], [1.369, 0.286, 10.862], [10.004, 0.044, 7.555], [3.896, 3.861, 9.827], [1.974, 4.593, 3.677], [1.962, 5.703, 0.532], [8.217, 10.041, 8.831], [0.807, 2.034, 6.254], [7.236, 7.736, 9.549], [5.476, 4.807, 1.499], [3.861, 6.211, 7.236], [0.424, 9.217, 7.782], [11.004, 3.902, 5.041], [9.113, 8.432, 7.045], [3.159, 10.987, 5.927], [0.124, 9.156, 4.893], [0.731, 6.468, 5.043], [0.425, 6.485, 9.043], [8.34, 5.433, 8.775], [10.278, 5.585, 3.187], [5.504, 3.579, 7.705], [5.199, 0.601, 8.397], [6.765, 7.158, 6.404], [9.358, 2.412, 6.573], [8.206, 9.473, 0.346], [4.32, 9.206, 4.087], [5.974, 7.428, 1.806], [2.824, 9.529, 1.259], [9.0, 2.937, 4.106], [10.093, 8.534, 9.497], [1.834, 10.95, 3.265], [8.369, 1.973, 8.764], [0.949, 3.749, 10.297], [0.19, 9.423, 1.868], [10.604, 0.97, 4.53], [6.535, 10.644, 2.034], [4.508, 5.233, 4.532], [5.566, 10.868, 5.518], [3.04, 3.487, 5.88], [7.806, 9.346, 5.062], [4.506, 1.049, 10.922], [7.774, 5.657, 2.76], [1.223, 4.26, 7.774], [2.738, 2.024, 7.914], [10.353, 5.514, 0.431]], "Si": [[0.778, 8.082, 8.939], [7.157, 10.803, 5.407], [1.227, 7.973, 4.773], [10.279, 2.435, 5.227], [7.435, 2.357, 4.065], [8.065, 7.917, 5.959], [2.185, 9.954, 10.776], [4.251, 9.845, 5.537], [7.825, 10.936, 1.133], [3.326, 7.717, 7.123], [6.535, 5.969, 1.596], [1.875, 3.029, 6.986], [0.761, 4.655, 0.658], [7.368, 9.271, 9.95], [9.678, 9.465, 8.173], [1.674, 9.565, 2.489], [5.384, 3.988, 9.253], [7.817, 2.322, 10.221], [0.508, 5.133, 4.188], [7.269, 6.143, 9.705], [8.819, 1.18, 7.465], [3.424, 4.107, 4.369], [8.974, 6.616, 3.375], [4.814, 10.963, 9.78]], "Y": [[2.491, 5.545, 9.35], [4.724, 1.718, 6.679], [9.075, 3.839, 1.893], [0.997, 10.817, 6.149], [9.684, 10.182, 3.465], [2.487, 2.024, 10.172], [1.752, 2.097, 2.792], [10.255, 4.602, 9.123], [5.674, 5.326, 6.301], [10.258, 7.906, 0.573], [4.989, 9.219, 2.089], [4.999, 2.744, 1.461]]}}, "structure_relaxed_by_dft": {"cubic_cell_side_angstrom": 11.012, "positions_angstrom": {"O": [[7.549, 5.842, 0.323], [1.291, 8.574, 10.475], [7.064, 2.709, 2.504], [9.003, 3.217, 10.852], [2.786, 2.527, 1.18], [1.863, 8.133, 3.325], [2.255, 8.169, 5.941], [6.379, 2.813, 5.21], [4.442, 8.806, 6.794], [6.408, 3.16, 10.241], [7.444, 0.98, 10.966], [2.429, 7.756, 8.485], [8.804, 6.894, 4.957], [9.12, 7.95, 2.561], [3.431, 10.015, 9.75], [3.823, 2.807, 3.516], [5.763, 5.594, 9.356], [0.335, 3.638, 1.858], [7.624, 0.54, 6.745], [9.148, 0.455, 1.88], [7.669, 0.699, 4.191], [5.899, 9.799, 10.29], [1.339, 0.256, 10.744], [10.025, 0.091, 7.589], [3.895, 3.849, 9.869], [2.082, 4.74, 3.586], [1.996, 5.696, 0.49], [8.215, 10.036, 8.811], [0.845, 2.004, 6.176], [7.278, 7.721, 9.596], [5.433, 4.814, 1.522], [3.852, 6.174, 7.23], [0.448, 9.239, 7.797], [0.15, 3.708, 4.721], [9.153, 8.44, 7.043], [3.148, 10.986, 5.931], [0.06, 9.08, 4.896], [0.686, 6.384, 5.039], [0.408, 6.473, 9.001], [8.316, 5.399, 8.793], [10.246, 5.592, 3.168], [5.501, 3.582, 7.731], [5.185, 0.577, 8.393], [6.776, 7.169, 6.487], [9.449, 2.509, 6.615], [8.246, 9.497, 0.347], [4.294, 9.253, 4.058], [5.998, 7.439, 1.82], [2.776, 9.577, 1.302], [8.969, 2.925, 4.144], [10.1, 8.546, 9.499], [1.73, 10.943, 3.346], [8.365, 2.03, 8.749], [0.94, 3.757, 10.267], [0.158, 9.41, 1.874], [10.464, 0.866, 4.62], [6.545, 10.631, 2.024], [4.596, 5.259, 4.532], [5.572, 10.846, 5.582], [3.03, 3.534, 5.82], [7.793, 9.341, 5.091], [4.497, 1.027, 10.924], [7.739, 5.637, 2.802], [1.165, 4.241, 7.697], [2.761, 2.082, 7.889], [10.356, 5.537, 0.422]], "Si": [[0.778, 8.074, 8.943], [7.156, 10.811, 5.414], [1.172, 7.904, 4.783], [10.281, 2.396, 5.199], [7.4, 2.354, 4.053], [8.069, 7.92, 5.996], [2.174, 9.923, 10.774], [4.243, 9.851, 5.531], [7.84, 10.956, 1.135], [3.309, 7.683, 7.11], [6.515, 5.956, 1.63], [1.879, 3.034, 6.919], [0.768, 4.681, 0.634], [7.395, 9.268, 9.956], [9.698, 9.49, 8.175], [1.628, 9.562, 2.53], [5.378, 3.995, 9.281], [7.826, 2.339, 10.223], [0.555, 5.106, 4.063], [7.267, 6.127, 9.74], [8.863, 1.249, 7.461], [3.474, 4.172, 4.327], [8.939, 6.608, 3.395], [4.817, 10.933, 9.785]], "Y": [[2.477, 5.523, 9.304], [4.729, 1.735, 6.688], [9.074, 3.848, 1.894], [0.982, 10.773, 6.092], [9.629, 10.138, 3.461], [2.459, 2.017, 10.154], [1.743, 2.135, 2.858], [10.246, 4.579, 9.059], [5.711, 5.322, 6.324], [10.216, 7.895, 0.579], [4.986, 9.219, 2.059], [4.969, 2.752, 1.444]]}}, "run_times": ["melt and quench on the learned potential PET-MAD-S 1.6 (with VASP's single points, to correct its pressure), 6 runs (102 atoms): 3,666 to 7,228 s each on 4 vCPUs (AMD EPYC, Intel Xeon).", "r²SCAN+rVV10 relaxation in VASP, 6 runs (102 atoms): 279 to 2,048 s each on 16 vCPUs (AMD EPYC, Intel Xeon).", "r²SCAN response to a field in VASP, 4 runs (102 atoms): 896 to 1,728 s each on 16 vCPUs (AMD EPYC, Intel Xeon).", "r²SCAN+rVV10 force constants in VASP, 4 runs (102 atoms): 559 to 713 s each on 16 vCPUs (AMD EPYC).", "r²SCAN+rVV10 elastic constants in VASP, 6 runs (102 atoms): 718 to 1,367 s each on 16 vCPUs (AMD EPYC).", "HSE06 levels in VASP, 4 runs (102 atoms): 172 to 296 s each on 16 vCPUs (AMD EPYC, Intel Xeon).", "r²SCAN optical spectrum in VASP, 4 runs (102 atoms): 664 to 1,280 s each on 16 vCPUs (AMD EPYC).", "r²SCAN response to a field in VASP (again, by damped steps, as the Born charges had missed their sum rule), 2 runs (102 atoms): 2,403 to 3,397 s each on 16 vCPUs (AMD EPYC)."]}